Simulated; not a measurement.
{"formula": "RbTl2Rh3F12", "space_group": "R-3m", "property": "elastic stiffness", "method": {"name": "r²SCAN, from the stresses under strains of about 1% with the atoms relaxed, at 0 K", "program": "dft", "known_error": "In our tests of r²SCAN on semiconductors and insulators without moments, the bulk modulus was typically 6% from the measured one (167 crystals), and the shear modulus 4%, mostly too high (57)."}, "notes": ["The constants are the independent ones, in Voigt's notation, with x along a and y in the plane of a and b.", "The first three moduli are a polycrystal's, as Hill's means of Reuss's and Voigt's bounds, and they give the sound speeds and the Debye temperature. The hydrostatic bulk modulus is a single crystal's, in the limit of zero pressure. The minimum conductivity is Cahill's estimate of what vibrations alone would carry in the same solid fully disordered, at high temperature, and isn't the crystal's.", "An elastically stable crystal can still have unstable vibrations.", "The values leave out spin–orbit coupling.", "The remaining notes are on the crystal's structure and ground state.", "In our tests on compounds of Rh, Ir, Pd, Pt or Au with oxygen or a halogen, the gap in r²SCAN was typically 30 to 50% narrower than HSE06's, which may itself be too wide."], "caution": "Some of these results are doubtful; see the notes after them.", "values": {"bulk_modulus_GPa": 33.5, "shear_modulus_GPa": 15.1, "young_modulus_GPa": 39.4, "poisson_ratio": 0.3, "elastically_stable": true, "elastic_constants_GPa": {"C11": 84.5, "C12": 31.3, "C13": 15.3, "C33": 38.4, "C44": 7.3, "C14": 1.2}, "density_g_per_cm3": 5.86, "hydrostatic_bulk_modulus_GPa": 30.3, "bulk_modulus_bounds_GPa": [30.3, 36.8], "shear_modulus_bounds_GPa": [12.2, 17.9], "universal_anisotropy_index": 2.6, "bulk_over_shear_modulus": 2.22, "young_moduli_along_x_y_z_GPa": [70.0, 70.0, 34.4], "linear_compressibilities_along_x_y_z_per_TPa": [5.81, 5.81, 21.4], "longitudinal_sound_speed_km_per_s": 3.03, "transverse_sound_speed_km_per_s": 1.6, "mean_sound_speed_km_per_s": 1.79, "debye_temperature_K": 211, "minimum_lattice_thermal_conductivity_W_per_m_K": 0.54}, "structure": {"cell": {"a": 7.377, "c": 18.609}, "sites": [["Rb", "3a", 0, 0, 0], ["Tl", "6c", 0, 0, 0.3687], ["Rh", "9d", 0.5, 0, 0.5], ["F", "18h", 0.1323, 0.8677, 0.1434], ["F", "18h", 0.1356, 0.8644, 0.7299]], "relaxed_in": "r²SCAN", "starting_structure": "a calculated one from the Alexandria database"}, "ground_state": {"method": "r²SCAN", "program": "dft", "energy_above_hull_meV_per_atom": 6, "magnetic_order": "none"}, "notes_on_the_results": {"notes": ["The crystal is so anisotropic that its polycrystal's shear modulus, and what follows from that, is only a rough guide."]}, "run_times": {"this_property": ["r²SCAN relaxation in a fixed cell for the elastic constants, 5 runs (18 atoms, 4×4×4 k-mesh): from 4 s (1 step) to 21 s (6 steps) on 16 vCPUs, summing to 72 s."]}}